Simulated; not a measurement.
{"formula": "CH2ClHgN5", "space_group": "P2_1/c", "property": "effective masses", "method": {"name": "r²SCAN+rVV10 without spin–orbit coupling or phonons, as the bare bands' conductivity masses, averaged over each edge's carriers at 300 K", "program": "The DFT code and BoltzTraP2 26.3.1", "known_error": "We have no test on bands as narrow as its holes', whose masses depend strongly on the functional, and whose real carriers often hop as small polarons, while in our tests the electrons' masses of 12 semiconductors were 8% off HSE06's."}, "notes": ["A carrier's mass is the harmonic mean over directions.", "The distance to the next band is the least at one k-point, among the states within 0.1 eV of the edge.", "Coordinates of k are in the reciprocal axes of the conventional cell.", "The remaining notes are on the crystal's structure and ground state.", "The gap in r²SCAN+rVV10 is typically 20 to 30% too narrow, by our tests."], "caution": "The crystal's structure or ground state is in some doubt; see the notes after the results.", "values": {"electron_mass_mₑ": 0.65, "electron_masses_by_direction_mₑ": {"normal to the bc plane": 0.35, "along c": 0.94, "along b": 1.4}, "electron_density_of_states_mass_mₑ": 0.76, "effective_density_of_conduction_states_at_300_K_per_cm3": 1.7e+19, "conduction_bottom_at": "Γ", "distance_to_the_next_conduction_band_eV": 0.62, "hole_mass_mₑ": 6.7, "hole_masses_by_direction_mₑ": {"along b": 3.9, "at 4° from c": 6.0, "at 4° from the normal to the bc plane": 43}, "hole_density_of_states_mass_mₑ": 12, "effective_density_of_valence_states_at_300_K_per_cm3": 1e+21, "valence_top_at": "near k = (0.33, 0.4, −0.08)", "distance_to_the_next_valence_band_eV": 0.0}, "structure": {"cell": {"a": 8.115, "b": 6.774, "c": 11.547, "beta": 131.05}, "sites": [["Hg", "4e", 0.0877, 0.2446, 0.1604], ["C", "4e", 0.4137, 0.7019, 0.0347], ["N", "4e", 0.2312, 0.6418, 0.005], ["N", "4e", 0.2953, 0.551, 0.1336], ["N", "4e", 0.4151, 0.1483, 0.32], ["N", "4e", 0.4208, 0.7071, 0.4364], ["N", "4e", 0.4968, 0.0543, 0.2635], ["H", "4e", 0.2862, 0.7123, 0.3231], ["H", "4e", 0.4326, 0.1746, 0.0324], ["Cl", "4e", 0.0579, 0.1547, 0.8894]], "relaxed_in": "r²SCAN+rVV10", "starting_structure": "a measured one from the Crystallography Open Database"}, "ground_state": {"method": "r²SCAN+rVV10", "program": "dft", "energy_above_hull_meV_per_atom": 268, "magnetic_order": "none"}, "notes_on_the_results": {"notes": ["The remaining notes are on the crystal's structure and ground state.", "Learned potentials relaxed some other structures of this formula and put them higher, and DFT didn't calculate them, so one may still be lower."]}, "run_times": {"this_property": ["r²SCAN+rVV10 single point with band energies, 7 runs (40 atoms, 24 k-points): from 12 s (bands at 1 k-point) to 64 s (bands at 320 k-points) on 16 vCPUs (AMD EPYC), summing to 4.2 min.", "BoltzTraP2, band interpolation and Boltzmann transport (40 atoms, 8 bands, 581 irreducible k-points): 17 s on 4 vCPUs (AMD EPYC).", "Together these used 68 vCPU-minutes."]}}